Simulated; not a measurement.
{"formula": "Y6Zn5Sn", "space_group": "Immm", "property": "optical response and colour of a metal", "method": {"name": "r²SCAN", "program": "dft", "known_error": "In our tests on 21 metals, its reflectance near 633 nm missed the measured one by 4 percentage points in the median, but by 19 to 28 in copper, TiN and AuAl₂, and in an earlier test by 38 in VN."}, "notes": ["The spectrum is that of independent particles, without local fields or spin–orbit coupling. The free electrons' damping isn't calculated, but taken as 0.1 eV. The transitions between bands are smeared by 0.1 eV, and their lifetimes, which would smooth peaks and dips, are left out.", "A reflectance is a flat surface's at normal incidence, and the colour is that of its mirror reflection in daylight. They and ε are means over polarisations. The film is free-standing and has that mean ε, and the sunlight is AM1.5G. The sphere is far smaller than the wavelength, and a value for a range is a mean over photon energy.", "The lowest plasmon is taken as the first energy at which ε₁ rises through zero with an ε₂ under 2, or under 5 if that zero is sharp. The strongest peak of energy loss can lie far higher. Over 8 eV ε₁ often grazes zero, so the plasmon can be many eV wide, and another zero could have counted. Its energy hasn't been tested against measurement."], "structure": {"cell": {"a": 5.09, "b": 7.192, "c": 15.3}, "sites": [["Y", "4g", 0, 0.24, 0], ["Y", "8l", 0, 0.2548, 0.3297], ["Zn", "2b", 0, 0.5, 0.5], ["Zn", "4i", 0, 0, 0.1679], ["Zn", "4j", 0.5, 0, 0.3291], ["Sn", "2c", 0.5, 0.5, 0]], "relaxed_in": "r²SCAN", "starting_structure": "a calculated one from the Alexandria database"}, "values": {"unscreened_plasma_energy_of_free_electrons_eV": 2.95, "least_unscreened_plasma_energy_over_polarisations_eV": 2.62, "polarisation_of_plasmon_and_onset": "along a", "lowest_plasmon_eV": 12.89, "interband_onset_eV": null, "reflectance_percent": {"450 nm": 52, "550 nm": 52, "633 nm": 54, "650 nm": 53}, "permittivity_at_633_nm": {"ε1": 2.2, "ε2": 22}, "interband_ε2": {"0.5 eV": 29, "0.75 eV": 11, "1 eV": 14, "1.25 eV": 26, "1.5 eV": 27, "2 eV": 22, "3 eV": 14, "5 eV": 5.1}, "colour_CIELAB": {"L*": 78, "a*": 1, "b*": 1, "C*": 1}, "sunlight_absorbed_by_an_opaque_piece_percent": 46, "daylight_through_a_10_nm_film_percent": 23, "width_of_hyperbolic_range_eV": 0.0, "absorption_of_a_small_sphere_in_water_um2_per_um3": {"400 to 700 nm": 15, "700 to 1350 nm": 4.4}, "mean_interband_ε2_from_800_to_2500_nm": 19}, "ground_state": {"method": "r²SCAN", "program": "dft", "energy_above_hull_meV_per_atom": 45, "magnetic_order": "none"}, "notes_on_the_results": {"notes": ["The free electrons' plasma energy is 2.95 eV (3.2 along a, 3.0 along b and 2.6 along c). The plasmon is given for light polarised along a, where the crystal conducts best. That polarisation's ε₁ first rises through zero at 0.84 eV, but with an ε₂ of 10 that is too damped to count as a plasmon. The lowest zero that is sharp, or has little loss, is the plasmon at 12.89 eV.", "Up to 8 eV, the mean ε₂ of the transitions between bands has local peaks of 28 at 1.4 eV and 6.7 at 6.3 eV. For light polarised along a, the ε₂ of the transitions between bands is already over 1 at 0.3 eV, the lowest energy that is looked at, so no onset is given. A clear window, in which it stays under 1 just above the plasmon, is looked for only where the plasmon lies under 5 eV.", "At 633 nm, depending on the polarisation, it reflects 52% along a, 54% along b and 55% along c, a contrast of 3 points.", "The absorption of a small sphere of it in water has no strong, clear peak between 0.5 and 5 eV, but rises to 92 μm² per μm³ by 5 eV. The sphere's plasmon needs ε₁ near −3.5 and a small ε₂.", "From 2.06 eV to 2.57 eV, ε₁ is negative for one polarisation and positive for another, and that is the widest of several such stretches. But to count as hyperbolic it has to be larger in size than ε₂ in both, and no such range is 0.05 eV wide. Within that stretch it comes nearest at 2.35 eV, where ε is 0.99 + 18i along a, −0.08 + 19i along b and −0.97 + 18i along c."]}, "run_times": {"this_property": ["r²SCAN single point with independent-particle optics (12 atoms, 240 k-points, 120-point k-mesh for the optics, 181 bands, k·p interpolation between the k-points): 2.2 min on 4 vCPUs (AMD EPYC)."]}}